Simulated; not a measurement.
{"formula": "RbBaScSi3O9", "space_group": "P2_1/c", "property": "point defect", "of": {"defect": "Tm on Sc's site"}, "method": {"name": "r²SCAN supercell at one k-point, searched from several starting structures in PBEsol, corrected for its size, and set against HSE06's band edges, with the 4f electrons of Tm held in the core, as many as Tm³⁺ has", "program": "VASP 6.6.1, with our DFT code for the band edges and the permittivity, and pydefect 0.10.1 for the correction", "known_error": "This sort of defect wasn't checked systematically, but donors' levels deeper than 0.1 eV were 0.4 eV from measured ones on average, and anion vacancies' 0.6 eV; any level at which the 4f shell of Tm gains or loses an electron is missing, and so is any charge that needs one; formation energies were 0.5 eV off for Schottky and Frenkel pairs, nearly all in halides, and a like calculation of neutral oxygen vacancies was 0.8 eV off."}, "notes": ["Charges from +2 to −2 were calculated, in a supercell of 120 atoms whose images lie 12.4 Å apart. There, at one mean-value k-point, away from Γ, VASP relaxed 17 defect structures with PBEsol, and then, with r²SCAN, the best at each charge that the defect held. A relaxation stops, often at its first step in the second functional, once it is predicted to gain under 4 meV more in the first or 8 meV in the second, and that gain is counted. One that runs out of steps may have up to 50 meV left. The size correction (after Kumagai and Oba) uses a static permittivity of 8.5 to 10.1 by axis.", "The 4f electrons of Tm are held in the core, so any band edge, level or trapping that they would bring is left out.", "An electron that might trap itself beside it wasn't sought. Only the nearest neighbours are listed, so longer bonds may be left out. HSE06 often makes so wide a gap too narrow, by a few tenths of an eV or, in the widest, by over 2 eV, so levels may lie further from one edge or both than is given, and one just inside the true gap may be missed. The edges' error also passes into the formation energies of charged states, and of those with a shallow or localised carrier.", "The remaining notes are on the crystal's structure and ground state.", "The gap in r²SCAN is typically 20 to 30% too narrow, by our tests."], "caution": "Some of these results are doubtful; see the notes after them.", "structure": {"cell": {"a": 6.97, "b": 10.226, "c": 13.758, "beta": 120.36}, "sites": [["Rb", "4e", 0.1648, 0.0537, 0.4207], ["Ba", "4e", 0.1711, 0.0588, 0.9122], ["Sc", "4e", 0.4777, 0.5039, 0.7343], ["Si", "4e", 0.1155, 0.2482, 0.6229], ["Si", "4e", 0.2503, 0.7465, 0.816], ["Si", "4e", 0.3698, 0.7357, 0.058], ["O", "4e", 0.0092, 0.2478, 0.2067], ["O", "4e", 0.0998, 0.7149, 0.0048], ["O", "4e", 0.1939, 0.1072, 0.1107], ["O", "4e", 0.2408, 0.6297, 0.7364], ["O", "4e", 0.2793, 0.1275, 0.6536], ["O", "4e", 0.3014, 0.6069, 0.295], ["O", "4e", 0.4097, 0.706, 0.9498], ["O", "4e", 0.44, 0.6132, 0.5899], ["O", "4e", 0.4945, 0.1252, 0.352]], "relaxed_in": "r²SCAN", "starting_structure": "a measured one from the Crystallography Open Database"}, "values": {"host_band_gap_eV": 6.5, "stable_charges": [0], "transition_levels": [], "formation_energy_with_fermi_level_at_valence_band_top_eV": {"0": -0.06}, "formation_energy_with_fermi_level_in_mid_gap_eV": -0.06, "growth_for_these_energies": {"favours_the_defect": "most", "chemical_potentials_from_elements_at_0_K_eV": {"Tm": -8.9, "Sc": -8.5}, "in_equilibrium_with": ["solid BaSiO₃ from the Materials Project", "solid Rb₂Si₂O₅ (structure by analogy)", "solid BaTm₂Si₃O₁₀ (structure by analogy)"]}}, "ground_state": {"method": "r²SCAN", "program": "our DFT code", "energy_above_hull_meV_per_atom": 0, "magnetic_order": "none"}, "notes_on_the_results": {"notes": ["Aligned by the mean electrostatic potential, HSE06's valence-band top lies 0.80 eV below r²SCAN's, and its conduction-band bottom 0.24 eV above r²SCAN's, whose gap is 5.46 eV with the supercell's settings. Unless it is said below, a deep level stays put while those edges move, so its depth changes by that edge's shift.", "At a charge of 0, it has 6 O at 2.14 to 2.25 Å, where Sc had 6 O at 2.05 to 2.18 Å. At a charge of +1 the defect has the localised hole. 79% of its orbital is on one O. The O's bond to Si, of 1.59 Å, lengthens by 0.07 Å, its bond to Sc, of 2.05 Å, lengthens by 0.23 Å, and its 2 bonds to Rb, of 3.00 to 3.27 Å, lengthen by between 0.11 and 0.16 Å.", "The following capture's numbers are only for information, and aren't settled, since the energy of one of its two charges isn't. At a charge of +1 the defect can capture an electron from the conduction-band bottom, which frees 5.43 eV. The atoms then move, by 3.7 amu^½ Å in mass-weighted distance, and give 1.41 eV to phonons, so the emission peaks at 4.02 eV. Of that relaxation, 0.38 eV is the correction for the cell's size, mostly for the ions' polarisation beyond it. The motion and its forces are only those within the cell. By the forces that set off that motion, the phonons' mean energy is 76 meV, and so the Huang–Rhys factor is 19. That makes the band 0.77 eV wide at half its height in the cold, and 0.81 eV at 300 K. The two states' parabolas cross 2.9 eV up, which is the classical barrier to capture without light. Any error in HSE06's gap passes into these energies.", "A hole traps itself beside it by 1.07 eV, and in the perfect crystal by 1.05 eV, so the defect hardly binds it, and the energy and levels at a charge of +1 aren't counted.", "These numbers aren't settled, and are only for information. With the Fermi level at the valence-band top, the formation energy came out at 0.03 eV at a charge of +2 and −1.13 eV at +1. A localised carrier's energy is from an orbital of the distorted cell without it, and moves with its band edge from r²SCAN to HSE06. Counted from the valence-band top, the runs put the level (+1/0) at 1.07 eV.", "O₂ is taken as no richer than at 1000 K and 1 bar, and all else is at 0 K. When neutral it costs about nothing, so it mixes freely with the host."]}, "run_times": {"this_property": ["Our DFT code, r²SCAN single point (60 atoms, 12 k-points): 15 s on 16 vCPUs (Intel Xeon).", "Our DFT code, HSE06 single point with band energies (60 atoms, 8 k-points, bands at 1 k-point): 5.2 min on 32 vCPUs (Intel Xeon).", "Our DFT code, r²SCAN single point with band energies (60 atoms, 36 k-points, bands at 4 k-points): 16 s on 16 vCPUs (AMD EPYC).", "Our DFT code, r²SCAN DFPT Γ-point phonons, permittivity and Born charges with their ground state (60 atoms, 12 k-points, further k-points of its own for the field's response): 4.9 min on 16 vCPUs (Intel Xeon).", "pydefect, finite-size charge corrections, 21 runs: 2 to 3 s each on 4 vCPUs (Intel Xeon), summing to 47 s.", "Its runs, timed or not, include those on the perfect crystal, and any on an element, but not those behind its hull of competing phases."]}}